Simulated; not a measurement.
{"fragment": "H2", "formula": "H2", "covered_by": "chd*, 4 in the cell, or 2.5 a nm²", "abbreviations": {"chd": "1,3-cyclohexadiene, C6H8"}, "face": "Ru(0001)", "about": "Part of a network of reactions for the thermal atomic layer deposition of Ru on itself. The slab was cut from the crystal at rev-vdW-DF2's lattice (a = 2.711, c = 4.276 Å), and is 6.4 Å thick, with its lowest 50% of atoms held. In rev-vdW-DF2's tests of this slab with Cl, CO and an adatom, a finer k-mesh than the energies' moved an energy of adsorption by up to 0.01 eV (0.5%), a wider cell (where the site was the same) by 0.01 eV (0.6%), and more held layers by 0.07 eV (3.3%), where the percentages are of those energies' mean size.", "method": "Plane-wave PAW DFT in our DFT code. rev-vdW-DF2 made the structures and vibrations, from starts that learned potentials proposed, and r²SCAN+rVV10, optB88-vdW and RPBE are single points on those structures. optB88-vdW is close kin to rev-vdW-DF2, so their agreement shows little. RPBE has no dispersion, so it binds large fragments too weakly, to the slab and to each other. A star marks what is adsorbed. Energies are electronic, with no zero-point energy unless they say so. PET-MAD ran with D3 dispersion. The slab is Ru100, with its lowest 50 atoms held, in a cell of 1.59 nm² by 25 Å, with a dipole correction. Its k-mesh is 2×2 shifted for structures and 3×3 shifted for energies, which are extrapolated from a Gaussian smearing of 0.2 eV. Each energy had a search for lower electronic states. rev-vdW-DF2's also tested for a magnet, and the other methods have spin only where it found one. In a bond or a structure the slab's atoms are marked (s) and the layer's (l), and z is from the slab's highest atom under the layer alone. Atoms count as bonded within 1.22 times the sum of their covalent radii plus 0.1 Å, and hollows of different stacking aren't told apart. Wavenumbers are with the slab held still, so by the reduced mass the stretch of a bond to one of its atoms is too low, by up to about half where that atom is much the lighter. The layer is held still too, so the stretch of a heavy atom's bond to one of its light atoms can be several times too low. The layer's copies are spectators, and whatever the equation names is added to them. Every structure has that same count, which stay whole on the slab but are arranged anew, and its energy is taken against the layer alone, as its own search arranged it, which needn't be the lowest way. What is added can squeeze the spectators into the rest of a small cell, which can cost more than on a wide face at this coverage. Only a metal atom that is added, bare or in a complex, may bond to spectators, and not if one of its ligands is their like. Any other bond to one counts as another species, and so as another step. Whether such a layer would form, or last at a process's temperature, isn't tested here.", "the_layer_alone_in_rev-vdW-DF2": {"copies_by_their_bonds": {"C to 1 Ru (×4)": 3, "C to 1 Ru (×3); C to 2 Ru; H to 1 Ru": 1}}, "known_errors": ["Against 9 binding energies of H, O and small molecules on Ru, Rh and Ir, derived from measurements, the mean absolute error was 0.33 eV (29% of the mean size) in rev-vdW-DF2, 0.49 (43%) in r²SCAN+rVV10, 0.33 (29%) in optB88-vdW and 0.29 (25%) in RPBE. In rev-vdW-DF2, all of them were too strong. RPBE's error is mostly that of NH₃ and two alkanes, which it binds too weakly or not at all. In rev-vdW-DF2, 7 differences between them of over 0.2 eV (0.61 on average) were 25% off, and 100% had the right sign. So rev-vdW-DF2 missed our pass mark (0.2 eV and 25%, with differences under 50% off and 85% right in sign). Trends between faces are barely tested. No measured case had a halogen, a precursor or a large ligand, or was on Mo or a compound.", "That check is of clean faces. Among spectators only two values were checked, water's binding among O on Ru and CO's barrier to burning among O on Rh (with 0.44 of a layer, against the measured 0.5), and the mean absolute error was 0.18 eV (20% of the mean size) in rev-vdW-DF2, 0.33 (37%) in r²SCAN+rVV10, 0.18 (21%) in optB88-vdW and 0.27 (30%) in RPBE. These are too few for a pass.", "A lower arrangement may exist. A fragment that is no step's reactant has seldom had such a start.", "Of 161 random states and tops on covered faces, a search twice as long from another seed found one lower by over 0.1 eV for 29 (18%), by 1.12 eV at most, and only a higher one for 25. It found one for 1 of the 2 that had none.", "In 14 random cases with no spin in the narrower cells, VASP's r²SCAN+rVV10 gave the saddles' heights over their two ends within 0.008 eV of this program's on average (1.0% of their mean size), and 0.04 eV at worst."], "search": "The learned potential PET-MAD relaxed 56 starts, and then 32 changes to the lowest. The starts brought the free molecule down onto the layer or into a hole in it, or took its poses from the clean face, so a lower form may lie behind a barrier. Another learned potential relaxed the lowest again. DFT relaxed 5 of the proposed structures. The given state is from one that was taken from the path of a step.", "reaction": "H2(g) → H2*", "its_energy_eV": {"covered": {"rev-vdW-DF2": -0.27, "r²SCAN+rVV10": -0.41, "optB88-vdW": -0.19, "RPBE": 0.0, "range": "0.41 eV, 189% of their mean size (0.22 eV without RPBE)", "signs": "too near zero to tell"}, "clean": {"rev-vdW-DF2": -0.52, "r²SCAN+rVV10": -0.69, "optB88-vdW": -0.44, "RPBE": -0.28}}, "rise_from_the_clean_face_eV": {"rev-vdW-DF2": 0.25, "r²SCAN+rVV10": 0.28, "optB88-vdW": 0.25, "RPBE": 0.29, "range": "0.04 eV, 15% of their mean size (0.03 eV without RPBE)", "signs": "agree"}, "entrance": {"about": "A rough estimate of what it costs to get through the layer. PET-MAD pressed the molecule through the layer onto the slab and lifted it off in several ways, and DFT relaxed only the highest point of the lowest one or two, with the height of its centre held and springs that keep its bonds from stretching far, which can raise it. A point whose layer then moved by over 0.8 Å is passed over, so the easiest way in may be lower. It lay 2.5 Å from the slab. That is no saddle, it includes any rearranging of the layer, and the factor has no entropy. The layer moved by up to 0.4 Å in that relaxation, so a point further in may lie higher.", "above_the_free_molecule_eV": {"rev-vdW-DF2": 0.14, "r²SCAN+rVV10": 0.09, "optB88-vdW": 0.14, "RPBE": 0.47, "range": "0.38 eV, 181% of their mean size (0.05 eV without RPBE)", "signs": "agree"}, "°C": [200, 300, 400], "log10_Boltzmann_factor": {"rev-vdW-DF2": [-1.5, -1.3, -1.1], "r²SCAN+rVV10": [-1.0, -0.8, -0.7], "optB88-vdW": [-1.5, -1.2, -1.0], "RPBE": [-5.0, -4.1, -3.5], "range": [4.0, 3.3, 2.8], "range_without_RPBE": [0.5, 0.5, 0.4]}}, "in_rev-vdW-DF2": {"bonded": "H to 1 Ru (×2)", "bonded_on_the_clean_face": "H to 1 Ru (×2)", "bonds_to_the_slab_Å": {"H1–Ru(s)": [1.71], "H2–Ru(s)": [1.71]}, "own_bonds_Å": {"H1–H2": 0.95}, "bader_charge_e": -0.07, "bader_charges_e": {"H1": -0.03, "H2": -0.04}, "work_function_eV": {"the_layer_alone": 3.67, "with_it": 3.67}, "wavenumbers_cm-1": "236 378 458 800 1799 2165", "to_the_nearest_spectators_Å": ["H2–H(l) 2.19", "H1–H(l) 2.26", "H1–H(l) 2.35"], "structure_Å": "H1 0.00 0.00 1.49; H2 -0.83 -0.45 1.54; Ru(s) -0.56 -0.13 -0.12; H(l) 0.18 -1.55 3.13; H(l) -0.91 1.85 2.41; H(l) 2.08 -0.32 2.54"}, "notes": ["Some of the clean face's values are from a cell of another width."], "doubts": ["Some of these results are doubtful; see the notes after them."], "notes_on_the_results": {"doubts": ["In rev-vdW-DF2 3 of 5 starts of H2* didn't stay as they were. The lowest of those became 2 H*, 0.68 eV below the given state, which may be short-lived.", "On PET-MAD 9 of 40 starts of H2* on the clean face broke up, so it may split as it lands. Its state is only the lowest that stayed whole."]}, "run_times": ["a search for a fragment's layers with the learned potential PET-MAD (226 atoms): 4,389 s on 16 vCPUs (AMD EPYC).", "anneals by molecular dynamics, and relaxations with a learned potential, and not DFT (156 atoms): 50 s on one shared H100.", "relaxations with a learned potential, and not DFT, 2 runs (156 to 158 atoms): 2 s each on one shared H100.", "rev-vdW-DF2 relaxation of a slab in our DFT code, 9 runs (156 to 158 atoms): 223 to 1,246 s each on 16 vCPUs (AMD EPYC).", "rev-vdW-DF2 single point on a slab in our DFT code, with a search for lower electronic states, 4 runs (156 to 158 atoms): 81 to 3,973 s each on 16 vCPUs (AMD EPYC, Intel Xeon).", "a search for a fragment's poses with the learned potential PET-MAD (102 atoms): 235 s on 16 vCPUs (AMD EPYC).", "a search for a fragment's poses among spectators with the learned potential PET-MAD (158 atoms): 1,107 s on 16 vCPUs (Intel Xeon).", "r²SCAN+rVV10 single point on a slab in our DFT code, with a search for lower electronic states, 3 runs (156 to 158 atoms): 338 to 936 s each on 16 vCPUs (AMD EPYC, Intel Xeon).", "optB88-vdW single point on a slab in our DFT code, with a search for lower electronic states, 3 runs (156 to 158 atoms): 117 to 233 s each on 16 vCPUs (AMD EPYC, Intel Xeon).", "RPBE single point on a slab in our DFT code, with a search for lower electronic states, 3 runs (156 to 158 atoms): 87 to 187 s each on 16 vCPUs (AMD EPYC, Intel Xeon).", "rev-vdW-DF2 force constants of an adsorbate by finite differences in our DFT code (158 atoms): 487 s on 16 vCPUs (AMD EPYC).", "rev-vdW-DF2 relaxation with a molecule's height held in our DFT code, with the learned potential PET-MAD choosing the steps, 2 runs (158 atoms): 265 to 277 s each on 16 vCPUs (AMD EPYC, Intel Xeon)."]}